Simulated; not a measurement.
{"formula": "Mg3Si2O5(OH)4", "space_group": "P31m", "property": "phonon spectrum", "method": {"name": "harmonic phonons by finite displacements in r²SCAN+rVV10", "program": "The DFT code for the forces and phonopy 4.13 for the interpolation, with our own scripts for the force constants and sums", "known_error": "In our tests of r²SCAN on insulators without moments, the highest optical frequency at Γ, without any longitudinal shift, was typically 1.3% from the measured one (91 crystals) and the entropy at 298 K 1.2% (62), with nine in ten within about 6 and 4%, but one soft polar mode was 30% too low."}, "notes": ["The force constants are from frozen waves at 4 distinct wavevectors, on a superlattice that is at least 10 Å across.", "The LO–TO splitting is from Born charges and ε∞ found by perturbation theory with r²SCAN.", "The sums over the modes are given whether or not the crystal survives to each temperature, and leave out anharmonicity and thermal expansion.", "An instability between the calculated wavevectors could be missed, as could a weak one to a uniform strain.", "The Debye temperature is that of a Debye spectrum with the same mean frequency, and can lie far from the usual one, which rests on the sound waves.", "The dispersion's lines are in the reciprocal axes of the conventional cell, and run from Γ up to the wave that doubles the primitive cell. A point with * is interpolated, which is least sure for the lowest branches, and can make a real mode imaginary. At ζ = 0 the longitudinal modes have their shift for that direction.", "The remaining notes are on the crystal's structure and ground state.", "The gap in r²SCAN+rVV10 is typically 20 to 30% too narrow, by our tests."], "caution": "Some of these results are doubtful; see the notes after them.", "structure": {"cell": {"a": 5.302, "c": 7.216}, "sites": [["Mg", "3c", 0.3316, 0, 0], ["H", "1a", 0, 0, 0.2891], ["H", "3c", 0.6527, 0, 0.7329], ["Si", "2b", "1/3", "2/3", 0.3837], ["O", "1a", 0, 0, 0.1562], ["O", "2b", "1/3", "2/3", 0.1629], ["O", "3c", 0.5076, 0, 0.4675], ["O", "3c", 0.6656, 0, 0.8657]], "relaxed_in": "r²SCAN+rVV10", "starting_structure": "a measured one from the Crystallography Open Database"}, "values": {"has_imaginary_modes": false, "highest_frequency_cm-1": 3852, "optical_frequencies_at_gamma_cm-1": [110, 131, 131, 209, 209, 237, 283, 283, 307, 307, 321, 321, 336, 353, 372, 372, 386, 392, 421, 421, 434, 434, 445, 445, 469, 469, 480, 491, 504, 504, 542, 611, 611, 627, 627, 690, 712, 719, 719, 768, 780, 780, 949, 949, 976, 1057, 1058, 3798, 3798, 3816, 3852], "frequencies_at_zone_boundary_cm-1": {"A": [30, 30, 98, 114, 128, 128, 207, 207, 225, 267, 267, 308, 308, 331, 331, 343, 354, 367, 375, 375, 397, 419, 419, 434, 434, 445, 445, 478, 478, 486, 491, 498, 498, 613, 615, 615, 623, 623, 691, 716, 716, 716, 774, 782, 782, 949, 949, 971, 1060, 1116, 3798, 3798, 3836, 3852], "M": [98, 130, 146, 188, 207, 207, 220, 237, 247, 275, 279, 290, 294, 298, 312, 316, 336, 366, 371, 373, 398, 403, 426, 441, 446, 448, 451, 475, 480, 496, 503, 513, 517, 574, 596, 624, 632, 640, 668, 679, 679, 753, 779, 779, 815, 947, 1012, 1026, 1069, 1077, 3799, 3802, 3804, 3850], "L": [100, 145, 147, 187, 194, 207, 220, 231, 235, 275, 275, 288, 297, 304, 318, 318, 330, 366, 372, 382, 400, 400, 427, 439, 444, 452, 453, 474, 474, 495, 498, 514, 516, 576, 597, 607, 638, 646, 665, 676, 682, 747, 781, 783, 821, 947, 1013, 1029, 1070, 1073, 3799, 3803, 3806, 3851]}, "dispersion_cm-1": {"(ζ, 0, 0)": {"ζ = 0": [0, 0, 0, 110, 131, 131, 209, 209, 237, 283, 284, 307, 311, 321, 323, 336, 353, 372, 374, 386, 392, 421, 422, 434, 444, 445, 468, 469, 480, 491, 504, 504, 529, 542, 611, 625, 627, 688, 690, 712, 719, 720, 768, 780, 780, 949, 976, 1056, 1057, 1058, 3798, 3798, 3816, 3852], "ζ = 1/4*": [63, 80, 135, 158, 185, 191, 212, 219, 248, 263, 270, 277, 292, 313, 324, 330, 344, 357, 368, 384, 399, 418, 433, 438, 440, 457, 463, 474, 491, 496, 504, 509, 510, 554, 600, 610, 629, 661, 681, 695, 722, 739, 748, 790, 802, 948, 995, 1039, 1064, 1070, 3798, 3799, 3811, 3851], "ζ = 1/2": [98, 130, 146, 188, 207, 207, 220, 237, 247, 275, 279, 290, 294, 298, 312, 316, 336, 366, 371, 373, 398, 403, 426, 441, 446, 448, 451, 475, 480, 496, 503, 513, 517, 574, 596, 624, 632, 640, 668, 679, 679, 753, 779, 779, 815, 947, 1012, 1026, 1069, 1077, 3799, 3802, 3804, 3850]}, "(ζ, ζ, 0)": {"ζ = 0": [0, 0, 0, 110, 131, 131, 209, 209, 237, 283, 284, 307, 311, 321, 323, 336, 353, 372, 374, 386, 392, 421, 422, 434, 444, 445, 468, 469, 480, 491, 504, 504, 529, 542, 611, 625, 627, 688, 690, 712, 719, 720, 768, 780, 780, 949, 976, 1056, 1057, 1058, 3798, 3798, 3816, 3852], "ζ = 1/3*": [152, 157, 157, 194, 195, 195, 232, 232, 249, 252, 252, 280, 304, 304, 331, 331, 338, 358, 386, 386, 393, 396, 437, 437, 445, 445, 445, 454, 474, 474, 496, 526, 526, 552, 621, 621, 650, 650, 655, 655, 674, 746, 793, 793, 814, 954, 1020, 1020, 1068, 1068, 3800, 3802, 3802, 3850], "ζ = 1/2": [98, 130, 146, 188, 207, 207, 220, 237, 247, 275, 279, 290, 294, 298, 312, 316, 336, 366, 371, 373, 398, 403, 426, 441, 446, 448, 451, 475, 480, 496, 503, 513, 517, 574, 596, 624, 632, 640, 668, 679, 679, 753, 779, 779, 815, 947, 1012, 1026, 1069, 1077, 3799, 3802, 3804, 3850]}, "(0, 0, ζ)": {"ζ = 0": [0, 0, 0, 111, 131, 131, 209, 209, 246, 283, 283, 307, 307, 321, 321, 336, 353, 372, 372, 386, 404, 421, 421, 434, 434, 445, 445, 469, 469, 480, 491, 504, 504, 609, 611, 611, 627, 627, 692, 715, 719, 719, 768, 780, 780, 949, 949, 976, 1058, 1116, 3798, 3798, 3836, 3852], "ζ = 1/4*": [21, 21, 67, 111, 130, 130, 208, 208, 237, 274, 274, 307, 307, 327, 327, 339, 354, 374, 374, 377, 401, 420, 420, 434, 434, 445, 445, 473, 473, 483, 491, 502, 502, 611, 613, 613, 626, 626, 692, 715, 718, 718, 771, 781, 781, 949, 949, 974, 1059, 1116, 3798, 3798, 3836, 3852], "ζ = 1/2": [30, 30, 98, 114, 128, 128, 207, 207, 225, 267, 267, 308, 308, 331, 331, 343, 354, 367, 375, 375, 397, 419, 419, 434, 434, 445, 445, 478, 478, 486, 491, 498, 498, 613, 615, 615, 623, 623, 691, 716, 716, 716, 774, 782, 782, 949, 949, 971, 1060, 1116, 3798, 3798, 3836, 3852]}}, "density_of_states": {"bin_width_cm-1": 200, "percent_of_modes": [10, 29, 24, 18, 5, 7, 0, 0, 0, 0, 0, 0, 0, 0, 0, 0, 0, 0, 3, 5]}, "mean_frequency_cm-1": 735, "mean_frequency_by_element_cm-1": {"Mg": 350, "H": 1644, "Si": 590, "O": 492}, "debye_temperature_of_the_mean_frequency_K": 1411, "widest_gap_cm-1": 2682, "branch_groups": [{"branches": 33, "range_cm-1": [0, 529], "kinetic_energy_percent": {"O": 62, "Mg": 26}}, {"branches": 12, "range_cm-1": [538, 821], "kinetic_energy_percent": {"H": 58, "O": 23, "Si": 15}}, {"branches": 5, "range_cm-1": [947, 1116], "kinetic_energy_percent": {"O": 70, "Si": 28}}, {"branches": 3, "range_cm-1": [3798, 3836], "kinetic_energy_percent": {"H": 94}}, {"branches": 1, "range_cm-1": [3850, 3852], "kinetic_energy_percent": {"H": 94}}], "zero_point_energy_meV_per_atom": 136.8, "vibrational_free_energy_meV_per_atom": {"50 K": 137, "100 K": 136, "200 K": 132, "298 K": 122, "600 K": 64, "1000 K": -61}, "vibrational_entropy_J_per_K_mol_atoms": {"50 K": 0.4, "100 K": 1.9, "200 K": 6.8, "298 K": 11.9, "600 K": 24.4, "1000 K": 35.3}, "isochoric_heat_capacity_J_per_K_mol_atoms": {"50 K": 0.9, "100 K": 4.0, "200 K": 10.6, "298 K": 14.9, "600 K": 20.2, "1000 K": 22.2}, "isochoric_specific_heat_at_298_K_J_per_g_K": 0.97, "mean_on_site_force_constant_N_per_m": {"Mg": 207, "H": 289, "Si": 738, "O": 383}, "rms_displacement_along_one_axis_at_298_K_Å": {"Mg": 0.081, "H": 0.165, "Si": 0.068, "O": 0.085}, "rms_displacement_along_one_axis_at_0_K_Å": {"Mg": 0.05, "H": 0.144, "Si": 0.041, "O": 0.056}, "rms_displacement_by_axis_at_298_K_Å": {"Mg": {"c": 0.093, "perpendicular to c": 0.074}, "H": {"c": 0.109, "perpendicular to c": 0.187}, "Si": {"c": 0.072, "perpendicular to c": 0.065}, "O": {"c": 0.085, "perpendicular to c": 0.086}}}, "measured": ["Measured on Mg3Si2O5(OH)4 (serpentine): Debye temperature 540 K (from elastic constants).", "Measured on Mg3Si2O5(OH)4 (serpentine): heat capacity 65.465 cal/(mol K) (298 K).", "Measured on Mg3Si2O5(OH)4 (chrysotile): heat capacity 273.68 J/(mol K) (298 K).", "Measured on Mg3Si2O5(OH)4 (antigorite): heat capacity 65.47 cal/(mol K) (298 K).", "Measured on Mg3Si2O5(OH)4 (phase not stated): standard entropy 221.3 J/(mol K) (298 K).", "Measured on Mg3Si2O5(OH)4 (chrysotile): standard entropy 220.13 J/(mol K), or 12.23 J/(K·mol of atoms) (298.15 K)."], "ground_state": {"method": "r²SCAN+rVV10", "program": "dft", "energy_above_hull_meV_per_atom": 0, "magnetic_order": "none"}, "notes_on_the_results": {"notes": ["The optical frequencies at Γ are without the shift of the longitudinal modes, which takes none above the highest.", "The zone's boundary is listed only where a wave doubles the cell. The softest mode there has 52% of its kinetic energy on O, 27% on Mg and 20% on Si, and moves the atoms mostly perpendicular to c.", "The displacements are rough, since they rest on long waves that slide layers, chains or molecules past one another."]}, "run_times": {"this_property": ["r²SCAN+rVV10 single point (18 atoms, 96 k-points): 18 s on 4 vCPUs (AMD EPYC).", "r²SCAN+rVV10 single point, 96 runs: from 7 s (18 atoms, 96 k-points) to 16 s (36 atoms, 48 k-points) on 16 vCPUs (AMD EPYC), summing to 18 min.", "r²SCAN DFPT permittivity and Born charges with their ground state (18 atoms, 81 k-points, further k-points of its own for the field's response): 11 s on 4 vCPUs (AMD EPYC 9R45).", "phonopy, phonon spectrum and thermal properties from given force constants (18 atoms): 6 s on 4 vCPUs (AMD EPYC).", "phonopy, phonon density of states from given force constants (18 atoms): 3 s on 4 vCPUs (AMD EPYC).", "phonopy, phonon dispersion from given force constants (18 atoms): 2 s on 4 vCPUs (AMD EPYC).", "Together these used 5.0 vCPU-hours."]}}